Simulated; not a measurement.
{"formula": "Y3PdIn3Ge2", "space_group": "P-62m", "property": "electric field gradients and quadrupole couplings", "method": {"name": "r²SCAN", "program": "our DFT code", "known_error": "In our tests on 74 crystals, 83 quadrupole couplings of various elements lay typically 10% from the measured ones, and within 25% four times in five, though small ones can be far off."}, "notes": ["The gradients are for atoms at rest. Vzz is the tensor's principal value of largest size. A coupling is the size of eQVzz/h, for the isotope's tabulated quadrupole moment Q (Stone, IAEA, INDC(NDS)-0833, 2021).", "Spin–orbit coupling is left out, which can move the gradients at and beside In. In our tests it moved some heavy elements' by next to nothing, and Bi's in Bi₂Se₃ by over half.", "The gradient at Pd is what is left of large parts that cancel. In our repeats of gradients over 0.3 × 10²¹ V/m² that passed our other checks, our DFT code's and VASP's sizes differed by over a quarter at 3 of 36 sites of Pd and 12 of 55 of Pt."], "caution": "Some of these results are doubtful; see the notes after them.", "structure": {"cell": {"a": 7.316, "c": 4.319}, "sites": [["Y", "3f", 0.4106, 0, 0], ["Pd", "1a", 0, 0, 0], ["In", "3g", 0.7567, 0, 0.5], ["Ge", "2d", "1/3", "2/3", 0.5]], "relaxed_in": "r²SCAN", "starting_structure": "a calculated one from the Alexandria database"}, "values": {"sites": {"Y": {"Vzz_1e21_V_per_m2": -0.76, "asymmetry": 0.71}, "Pd": {"Vzz_1e21_V_per_m2": -0.95, "asymmetry": 0.0, "isotope": "105Pd", "quadrupole_coupling_size_MHz": 15.2, "highest_NQR_line_MHz": 4.57}, "In": {"Vzz_1e21_V_per_m2": -11.0, "asymmetry": 0.02, "Vzz_axis": "along c", "isotope": "115In", "quadrupole_coupling_size_MHz": 206, "highest_NQR_line_MHz": 34.3}, "Ge": {"Vzz_1e21_V_per_m2": -10.7, "asymmetry": 0.0, "isotope": "73Ge", "quadrupole_coupling_size_MHz": 50.6, "highest_NQR_line_MHz": 8.44}}}, "ground_state": {"method": "r²SCAN", "program": "our DFT code", "energy_above_hull_meV_per_atom": 6, "magnetic_order": "none"}, "notes_on_the_results": {"notes": ["By Löwdin's projections, In's p orbital along the axis of Vzz holds 0.91 electrons, and the two across it 0.68 each on average. These counts move charge from anions to cations, so they compare only between sites with like neighbours, and to about 0.03 electron. In our tests such counts followed large changes of a gradient, but not always those of about 10%.", "At Y, Pd and Ge, a coarser mesh of k-points may change the gradient by up to a quarter, or by 0.04 × 10²¹ V/m² where it is small."]}, "run_times": {"this_property": ["Our DFT code, r²SCAN single point with electric field gradients (9 atoms, 2,299 k-points): 18 s on 16 vCPUs (AMD EPYC).", "Our DFT code, r²SCAN single point with electric field gradients (9 atoms, 1,215 k-points): 38 s on 4 vCPUs (AMD EPYC).", "Our DFT code, r²SCAN single point (9 atoms, 588 k-points): 37 s on 4 vCPUs (AMD EPYC).", "Together these used 9.8 vCPU-minutes."]}}